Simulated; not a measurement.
{"series": "The ions of HfCp2X2, in the gas", "what_changes": "the ligand X", "about": "These values are gathered from the members' own records, and the series may have further members that aren't given here. A pair of members is compared in the methods that have both. The methods disagree on it if two put it in opposite orders, each by more than any stated margin, and it's otherwise too close to tell if one is within that margin. Signs are counted likewise. A percentage is null where the mean size is within the margin. Agreement between methods doesn't show that they're right.", "quantities": [{"quantity": "the vertical ionisation energy, in eV", "methods_and_checks": ["Single points in PySCF, in a triple-zeta basis with diffuse functions (quadruple zeta for CCSD(T)), on ωB97X-D3(BJ) structures, with a shared spin–orbit shift and, unless the value is vertical, zero-point energy. A member may never have been made. The check that follows covers only the members that are marked as within it. On 24 measured vertical ionisation energies of transition metals' compounds (d⁰ and d¹⁰ halides and oxides, metallocenes and two carbonyls), ωB97M-V is off by a mean of 0.22 eV (2.3%), which passes the limit of 5% that was set beforehand, as do its trends."], "members": [{"member": "HfCp2H2 (X = H)", "note": "In B2GP-PLYP-D3(BJ), HfCp2H2⁺ at the neutral's structure slid away from the electronic state that it started in.", "ωB97M-V": 8.96, "PBE0-D3(BJ)": 8.65, "r²SCAN-D4": 8.52, "B2GP-PLYP-D3(BJ)": 9.02}, {"member": "HfCp2Me2 (X = Me)", "note": "In ωB97M-V, HfCp2Me2⁺ at the neutral's structure slid away from the electronic state that it started in.", "ωB97M-V": 8.58, "PBE0-D3(BJ)": 8.24, "r²SCAN-D4": 8.04, "B2GP-PLYP-D3(BJ)": 8.4}, {"member": "HfCp2F2 (X = F)", "ωB97M-V": 8.76, "PBE0-D3(BJ)": 8.47, "r²SCAN-D4": 8.3, "B2GP-PLYP-D3(BJ)": 8.61}, {"member": "HfCp2Cl2 (X = Cl)", "ωB97M-V": 8.74, "PBE0-D3(BJ)": 8.39, "r²SCAN-D4": 8.19, "B2GP-PLYP-D3(BJ)": 8.55}, {"member": "HfCp2Br2 (X = Br)", "ωB97M-V": 8.63, "PBE0-D3(BJ)": 8.22, "r²SCAN-D4": 8.02, "B2GP-PLYP-D3(BJ)": 8.39}, {"member": "HfCp2(NH2)2 (X = NH2, amido)", "ωB97M-V": 7.59, "PBE0-D3(BJ)": 7.19, "r²SCAN-D4": 7.02, "B2GP-PLYP-D3(BJ)": 7.43}, {"member": "HfCp2(OH)2 (X = OH, hydroxo)", "ωB97M-V": 8.44, "PBE0-D3(BJ)": 8.12, "r²SCAN-D4": 7.92, "B2GP-PLYP-D3(BJ)": 8.27}, {"member": "HfCp2(OMe)2 (X = OMe, methoxo)", "ωB97M-V": 8.2, "PBE0-D3(BJ)": 7.83, "r²SCAN-D4": 7.6, "B2GP-PLYP-D3(BJ)": 8.01}], "agreement": {"margin": 0.05, "all methods": {"on_each_member's_sign": {"agree": 8, "disagree": 0}, "on_each_pair's_order": {"agree": 26, "disagree": 0, "too_close_to_tell": 2}}, "PBE0-D3(BJ) against ωB97M-V": {"on_each_member's_sign": {"agree": 8, "disagree": 0}, "on_each_pair's_order": {"agree": 26, "disagree": 0, "too_close_to_tell": 2}, "mean_difference": -0.349, "mean_absolute_difference_as_percent_of_the_mean_size": 4.1, "mean_absolute_difference_in_changes_between_members_as_percent_of_their_mean_size": 10.9}, "r²SCAN-D4 against ωB97M-V": {"on_each_member's_sign": {"agree": 8, "disagree": 0}, "on_each_pair's_order": {"agree": 26, "disagree": 0, "too_close_to_tell": 2}, "mean_difference": -0.536, "mean_absolute_difference_as_percent_of_the_mean_size": 6.3, "mean_absolute_difference_in_changes_between_members_as_percent_of_their_mean_size": 15.4}, "B2GP-PLYP-D3(BJ) against ωB97M-V": {"on_each_member's_sign": {"agree": 8, "disagree": 0}, "on_each_pair's_order": {"agree": 26, "disagree": 0, "too_close_to_tell": 2}, "mean_difference": -0.153, "mean_absolute_difference_as_percent_of_the_mean_size": 2.0, "mean_absolute_difference_in_changes_between_members_as_percent_of_their_mean_size": 18.0}}}, {"quantity": "the adiabatic ionisation energy, in eV", "methods_and_checks": ["Single points in PySCF, in a triple-zeta basis with diffuse functions (quadruple zeta for CCSD(T)), on ωB97X-D3(BJ) structures, with a shared spin–orbit shift and, unless the value is vertical, zero-point energy. A member may never have been made. Each ion has the lowest form that any start reached. Other isomers weren't searched for, and may lie lower. The check that follows covers only the members that are marked as within it. On 23 measured adiabatic ionisation energies of transition metals' compounds (small oxides, carbonyls, Cp compounds and three monofluorides), ωB97M-V is off by a mean of 0.22 eV (2.9%), which passes the limit of 5% that was set beforehand, as do its trends."], "members": [{"member": "HfCp2H2 (X = H)", "note": "HfCp2H2⁺ has 1 new H–H contact at a bonding distance (0.82 Å). So this value isn't comparable with an intact ion's.", "ωB97M-V": 6.88, "PBE0-D3(BJ)": 6.72, "r²SCAN-D4": 6.79, "B2GP-PLYP-D3(BJ)": 6.84}, {"member": "HfCp2Me2 (X = Me)", "ωB97M-V": 7.84, "PBE0-D3(BJ)": 7.69, "r²SCAN-D4": 7.66, "B2GP-PLYP-D3(BJ)": 7.78}, {"member": "HfCp2F2 (X = F)", "ωB97M-V": 8.39, "PBE0-D3(BJ)": 8.17, "r²SCAN-D4": 8.03, "B2GP-PLYP-D3(BJ)": 8.34}, {"member": "HfCp2Cl2 (X = Cl)", "ωB97M-V": 8.43, "PBE0-D3(BJ)": 8.16, "r²SCAN-D4": 7.99, "B2GP-PLYP-D3(BJ)": 8.32}, {"member": "HfCp2Br2 (X = Br)", "ωB97M-V": 8.39, "PBE0-D3(BJ)": 8.07, "r²SCAN-D4": 7.89, "B2GP-PLYP-D3(BJ)": 8.23}, {"member": "HfCp2(NH2)2 (X = NH2, amido)", "ωB97M-V": 7.27, "PBE0-D3(BJ)": 6.99, "r²SCAN-D4": 6.93, "B2GP-PLYP-D3(BJ)": 7.18}, {"member": "HfCp2(OH)2 (X = OH, hydroxo)", "ωB97M-V": 7.78, "PBE0-D3(BJ)": 7.59, "r²SCAN-D4": 7.46, "B2GP-PLYP-D3(BJ)": 7.75}, {"member": "HfCp2(OMe)2 (X = OMe, methoxo)", "ωB97M-V": 7.63, "PBE0-D3(BJ)": 7.38, "r²SCAN-D4": 7.23, "B2GP-PLYP-D3(BJ)": 7.55}], "agreement": {"margin": 0.05, "all methods": {"on_each_member's_sign": {"agree": 8, "disagree": 0}, "on_each_pair's_order": {"agree": 24, "disagree": 0, "too_close_to_tell": 4}}, "PBE0-D3(BJ) against ωB97M-V": {"on_each_member's_sign": {"agree": 8, "disagree": 0}, "on_each_pair's_order": {"agree": 25, "disagree": 0, "too_close_to_tell": 3}, "mean_difference": -0.23, "mean_absolute_difference_as_percent_of_the_mean_size": 2.9, "mean_absolute_difference_in_changes_between_members_as_percent_of_their_mean_size": 11.0}, "r²SCAN-D4 against ωB97M-V": {"on_each_member's_sign": {"agree": 8, "disagree": 0}, "on_each_pair's_order": {"agree": 25, "disagree": 0, "too_close_to_tell": 3}, "mean_difference": -0.329, "mean_absolute_difference_as_percent_of_the_mean_size": 4.2, "mean_absolute_difference_in_changes_between_members_as_percent_of_their_mean_size": 23.6}, "B2GP-PLYP-D3(BJ) against ωB97M-V": {"on_each_member's_sign": {"agree": 8, "disagree": 0}, "on_each_pair's_order": {"agree": 24, "disagree": 0, "too_close_to_tell": 4}, "mean_difference": -0.0775, "mean_absolute_difference_as_percent_of_the_mean_size": 1.0, "mean_absolute_difference_in_changes_between_members_as_percent_of_their_mean_size": 7.5}}}, {"quantity": "the adiabatic electron affinity, in eV", "methods_and_checks": ["Single points in PySCF, in a triple-zeta basis with diffuse functions (quadruple zeta for CCSD(T)), on ωB97X-D3(BJ) structures, with a shared spin–orbit shift and, unless the value is vertical, zero-point energy. A member may never have been made. Each ion has the lowest form that any start reached. Other isomers weren't searched for, and may lie lower. The check that follows covers only the members that are marked as within it. On 36 measured adiabatic electron affinities of transition metals' compounds (mostly oxides and carbonyls, with only two halides), ωB97M-V is off by a mean of 0.20 eV (9.8%), which passes the limit of 12% that was set beforehand, as do its trends."], "members": [{"member": "HfCp2H2 (X = H)", "ωB97M-V": 0.2, "PBE0-D3(BJ)": 0.29, "r²SCAN-D4": 0.36, "B2GP-PLYP-D3(BJ)": 0.2}, {"member": "HfCp2Me2 (X = Me)", "note": "In ωB97M-V the anion lies above the neutral and a free electron, so it's at best metastable. HfCp2Me2⁻ holds its electron so weakly that more diffuse functions might bind it markedly more.", "ωB97M-V": -0.14, "PBE0-D3(BJ)": -0.06, "r²SCAN-D4": 0.0, "B2GP-PLYP-D3(BJ)": -0.13}, {"member": "HfCp2F2 (X = F)", "note": "In ωB97M-V the anion lies above the neutral and a free electron, so it's at best metastable. HfCp2F2⁻ holds its electron so weakly that more diffuse functions might bind it markedly more.", "ωB97M-V": -0.27, "PBE0-D3(BJ)": -0.16, "r²SCAN-D4": -0.09, "B2GP-PLYP-D3(BJ)": -0.25}, {"member": "HfCp2Cl2 (X = Cl)", "ωB97M-V": 0.59, "PBE0-D3(BJ)": 0.61, "r²SCAN-D4": 0.65, "B2GP-PLYP-D3(BJ)": 0.52}, {"member": "HfCp2Br2 (X = Br)", "ωB97M-V": 0.83, "PBE0-D3(BJ)": 0.83, "r²SCAN-D4": 0.86, "B2GP-PLYP-D3(BJ)": 0.72}, {"member": "HfCp2(NH2)2 (X = NH2, amido)", "note": "In ωB97M-V the anion lies above the neutral and a free electron, so it's at best metastable. HfCp2(NH2)2⁻ holds its electron so weakly that more diffuse functions might bind it markedly more.", "ωB97M-V": -0.69, "PBE0-D3(BJ)": -0.62, "r²SCAN-D4": -0.57, "B2GP-PLYP-D3(BJ)": -0.7}, {"member": "HfCp2(OH)2 (X = OH, hydroxo)", "note": "In ωB97M-V the anion lies above the neutral and a free electron, so it's at best metastable. HfCp2(OH)2⁻ holds its electron so weakly that more diffuse functions might bind it markedly more.", "ωB97M-V": -0.52, "PBE0-D3(BJ)": -0.42, "r²SCAN-D4": -0.37, "B2GP-PLYP-D3(BJ)": -0.51}, {"member": "HfCp2(OMe)2 (X = OMe, methoxo)", "note": "In ωB97M-V the anion lies above the neutral and a free electron, so it's at best metastable. HfCp2(OMe)2⁻ holds its electron so weakly that more diffuse functions might bind it markedly more.", "ωB97M-V": -0.43, "PBE0-D3(BJ)": -0.33, "r²SCAN-D4": -0.27, "B2GP-PLYP-D3(BJ)": -0.46}], "agreement": {"margin": 0.05, "all methods": {"on_each_member's_sign": {"agree": 7, "disagree": 0, "too_close_to_tell": 1}, "on_each_pair's_order": {"agree": 27, "disagree": 0, "too_close_to_tell": 1}}, "PBE0-D3(BJ) against ωB97M-V": {"on_each_member's_sign": {"agree": 8, "disagree": 0}, "on_each_pair's_order": {"agree": 28, "disagree": 0}, "mean_difference": 0.0712, "mean_absolute_difference_as_percent_of_the_mean_size": 15.5, "mean_absolute_difference_in_changes_between_members_as_percent_of_their_mean_size": 7.0}, "r²SCAN-D4 against ωB97M-V": {"on_each_member's_sign": {"agree": 7, "disagree": 0, "too_close_to_tell": 1}, "on_each_pair's_order": {"agree": 28, "disagree": 0}, "mean_difference": 0.125, "mean_absolute_difference_as_percent_of_the_mean_size": 27.2, "mean_absolute_difference_in_changes_between_members_as_percent_of_their_mean_size": 9.2}, "B2GP-PLYP-D3(BJ) against ωB97M-V": {"on_each_member's_sign": {"agree": 8, "disagree": 0}, "on_each_pair's_order": {"agree": 27, "disagree": 0, "too_close_to_tell": 1}, "mean_difference": -0.0225, "mean_absolute_difference_as_percent_of_the_mean_size": 7.1, "mean_absolute_difference_in_changes_between_members_as_percent_of_their_mean_size": 7.9}}}, {"quantity": "the peak of the total cross section for ionisation by electrons, in Å²", "methods_and_checks": ["The binary-encounter-Bethe (BEB) model, on PySCF's Hartree–Fock orbitals with its threshold moved to DFT's ionisation energy, or on G₀W₀'s levels from ωB97X-D3(BJ). Both have core potentials beyond Ne. On 1 measured peak cross section of a transition metal's compound, BEB on Hartree–Fock's levels is off by 0.30 Å² (2.0%), but that is too few to judge."], "members": [{"member": "HfCp2H2 (X = H)", "BEB on Hartree–Fock's levels": 26.3, "BEB on G₀W₀'s levels": 29.8}, {"member": "HfCp2Me2 (X = Me)", "BEB on Hartree–Fock's levels": 31.6, "BEB on G₀W₀'s levels": 36.4}, {"member": "HfCp2F2 (X = F)", "BEB on Hartree–Fock's levels": 25.4, "BEB on G₀W₀'s levels": 29.4}, {"member": "HfCp2Cl2 (X = Cl)", "BEB on Hartree–Fock's levels": 30.6, "BEB on G₀W₀'s levels": 35.3}, {"member": "HfCp2Br2 (X = Br)", "BEB on Hartree–Fock's levels": 32.5, "BEB on G₀W₀'s levels": 37.3}, {"member": "HfCp2(NH2)2 (X = NH2, amido)", "BEB on Hartree–Fock's levels": 31.1, "BEB on G₀W₀'s levels": 35.7}, {"member": "HfCp2(OH)2 (X = OH, hydroxo)", "BEB on Hartree–Fock's levels": 28.3, "BEB on G₀W₀'s levels": 32.8}, {"member": "HfCp2(OMe)2 (X = OMe, methoxo)", "BEB on Hartree–Fock's levels": 33.5, "BEB on G₀W₀'s levels": 39.0}], "agreement": {"BEB on G₀W₀'s levels against BEB on Hartree–Fock's levels": {"on_each_member's_sign": {"agree": 8, "disagree": 0}, "on_each_pair's_order": {"agree": 28, "disagree": 0}, "mean_difference": 4.55, "mean_absolute_difference_as_percent_of_the_mean_size": 15.2, "mean_absolute_difference_in_changes_between_members_as_percent_of_their_mean_size": 19.4}}}, {"quantity": "the mean static electronic polarisability, in Å³", "methods_and_checks": ["ωB97M-V without its VV10 term, in PySCF, with all electrons in x2c-TZVPPall and diffuse functions. The polarisability is the electronic part alone, from the dipole in small static fields. The check that follows covers only the members that are marked as within it. On 16 measured polarisabilities (of hydrides, halides, three metallocenes and OsO4), ωB97M-V is off by a mean of 0.31 Å³ (3.6%), which passes the limit of 6% that was set beforehand, as do its trends."], "members": [{"member": "HfCp2H2 (X = H)", "ωB97M-V": 21.1}, {"member": "HfCp2Me2 (X = Me)", "ωB97M-V": 24.6}, {"member": "HfCp2F2 (X = F)", "ωB97M-V": 20.1}, {"member": "HfCp2Cl2 (X = Cl)", "ωB97M-V": 24.4}, {"member": "HfCp2Br2 (X = Br)", "ωB97M-V": 26.6}, {"member": "HfCp2(NH2)2 (X = NH2, amido)", "ωB97M-V": 23.3}, {"member": "HfCp2(OH)2 (X = OH, hydroxo)", "ωB97M-V": 21.6}, {"member": "HfCp2(OMe)2 (X = OMe, methoxo)", "ωB97M-V": 25.6}]}]}